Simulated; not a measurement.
{"formula": "CuZn", "space_group": "Pm-3m", "property": "sound speeds, the Debye temperature, and rough estimates of the thermal conductivity", "method": {"name": "Christoffel's equation for sound, starting from the crystal as relaxed in r²SCAN", "program": "VASP 6.6.1", "run_in": "r²SCAN", "by_quantity": ["Debye temperature, longitudinal speed of sound, transverse speed of sound: r²SCAN, from the elastic constants"], "in_general": "The elastic constants, from strained cells in the ground state's own method, give the speeds and the Debye temperature. Cahill's model gives the conductivity of a glass, and Slack's formula a rough one for the crystal, with no scattering calculated and the anharmonicity guessed from Poisson's ratio. In our test on 51 measured crystals, with r²SCAN's elastic constants, Slack's was typically off by a factor of 2.6, either way. The ground state's own program gives the stresses. Our own scripts fit the elastic constants to them, and apply the published formulas."}, "values": {"longitudinal_sound_speed_of_a_polycrystal_in_km/s": 4.68, "shear_sound_speed_of_a_polycrystal_in_km/s": 2.16, "Debye_mean_of_the_sound_speeds_in_km/s": 2.2, "highest_sound_speed_in_any_direction_in_km/s": 5.54, "lowest_sound_speed_in_any_direction_in_km/s": 0.99, "acoustic_impedance_of_a_polycrystal_in_MRayl": 40.3, "Debye_temperature_from_the_elastic_constants_in_K": 282, "least_lattice_thermal_conductivity_at_300_K_by_Cahill's_model_in_W/(m_K)": 0.85, "lattice_thermal_conductivity_at_300_K_by_Slack's_formula_in_W/(m_K)": null}, "structure": {"cell": {"a": 2.919}, "sites": [["Cu", "1a", 0, 0, 0], ["Zn", "1b", 0.5, 0.5, 0.5]], "relaxed_in": "r²SCAN", "starting_structure": "a measured one from the Crystallography Open Database"}, "notes_on_the_results": {"notes": ["Sound, from the elastic constants by VASP's r²SCAN: in a polycrystal 4.68 km/s lengthwise and 2.16 in shear, from a bulk modulus of 135 GPa, a shear modulus of 40.1 GPa and a density of 8.61 g/cm³. Its acoustic impedance is 40.3 MRayl.", "The three waves' speeds in km/s are 4.12, 3.36 and 3.36 along a. Over all directions they range from 0.99 to 5.54.", "Debye temperature: 282 K, from a mean speed of 2.20 km/s, which is over the single crystal's directions and weights the slowest waves most.", "Cahill's model gives 0.85 W/(m K) at 300 K for the conductivity that its lattice would have as a glass, which is roughly the least that it could have.", "In r²SCAN it is a metal, whose electrons carry and scatter heat, so Slack's estimate is left out."]}, "run_times": {"this_calculation": ["The learned potential PET-OMat, finite-difference Hessian to precondition DFT's relaxation, 2 runs (2 atoms): 1 s each on 4 vCPUs (Intel Xeon).", "VASP, r²SCAN relaxation in a fixed cell for the elastic constants, 2 runs (2 atoms, 28×28×28 k-mesh, 1 step): 7.0 to 7.9 min each on 16 vCPUs (AMD EPYC).", "Together these used 4.0 vCPU-hours."]}}